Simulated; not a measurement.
{"material": "amorphous Si₀.₇Hf₀.₃O₂ on SiGe", "family": "amorphous insulators on silicon, germanium and other cubic channels", "design": {"channel": "SiGe", "host": "Si", "guest": "Hf", "share": 0.3, "nitrogen": 0}, "what": "one periodic stack of amorphous Si₀.₇Hf₀.₃O₂ and SiGe(001), with two interfaces", "formula": "Hf13Ge44O102Si74", "method": "A stack is periodic, with two abrupt interfaces on SiGe(001), and has no native oxide, interlayer, hydrogen or fixed charge. The insulator has just enough extra anions to take the electrons of the faces' cut bonds. The channel is an unstrained, ordered cell of eight atoms, and not a random alloy. The insulator was melted and quenched between the faces by the learned potential PET-MAD, with every mass set to 25 u, under restraints that keep the channel whole, its back bonds free of anions, the anions apart and the film unpolarised. Then r²SCAN relaxed it for up to about eight steps at one k-point, with the channel's inner planes held, and lined up the two sides by the potentials at their atoms. The insulator's edges are medians over 6 cells of the glass alone, which PET-MAD quenched and r²SCAN relaxed. They are from PBE0 with 1/ε∞ of exact exchange, in one snapshot of PET-MAD's zero-point and 300 K vibrations. The channel's edges are HSE06's at r²SCAN's lattice, with the valence edge raised as spin–orbit coupling raises r²SCAN's. The code is our DFT code, but for the channel's lattice and spin–orbit shift and the glass's ε∞, which are VASP's.", "check_against_measurements": {"summary": "This method failed its check, against internal photoemission from one group on 12 channels and photoemission from seven groups on silicon. Between channels, a change in the insulator's conduction edge over the channel's valence edge was 0.68 eV off (root mean square), where 0.5 was allowed and predicting no change gives 0.70. A change of insulator was 0.69 eV off for electrons, against 0.64, and 0.87 for holes, against 0.92. Without silica, both were about twice as far off as predicting no change. Against internal photoemission, the conduction edges of insulators other than silica lay 0.5 eV too low on silicon, on average, and 0.5 eV too high on germanium. Barriers for holes were 0.7 eV too high on average, and Al₂O₃'s and HfO₂'s on silicon 0.9 to 2.3 eV too high. Nine of the alloy channels weren't compared, SiGe among them. The channel's gap, which the barrier for electrons subtracts, is unchecked, as are the density, the permittivity and the bonds.", "properties": {}}, "caveats": ["The potential feels no long-range field, and it sets where the ions near the interface end up, and so the interface's dipole. Melting eight pairs again in r²SCAN moved their mean barriers by up to 0.7 eV, and the standard errors leave that out.", "A stack has a gap if r²SCAN gives it over 0.3 eV at its one k-point. The others are averaged in, and the mean is unsound if they are the majority.", "By our own rule, a cell is partly crystallised if its cations' strongest Bragg peak is over half a perfect crystal's. Glassy ones have 0.15 to 0.4 of it, and some lie between.", "The hybrid's gaps of these glasses can miss those of real films by about 2 eV either way. Silica's is 9.9 eV against a measured 8.9 (Afanas'ev and Stesmans, 2000)."], "this_stack": {"electron_barrier_ev": 2.916, "hole_barrier_ev": 4.649, "r2scan_gap_at_one_k_point_ev": 0.522}, "mean_of_all_stacks": {"electron_barrier_ev": 2.915, "hole_barrier_ev": 4.651, "percent_with_a_gap": 90.0}, "partly_crystallised": false, "strongest_bragg_peak_of_the_cations": 0.163, "mean_atom_of_the_channel_faces": {"bonds_to_insulator_anions": 2.0, "bonds_to_insulator_cations": 0.0, "bonds_along_the_face": 0.0, "share_with_under_four_bonds": 0.125}, "largest_force_left_ev_angstrom": 0.353, "quench_ps": 13.8, "structure_from_learned_potential": {"lattice_angstrom": [[11.106, 0.0, 0.0], [0.0, 11.106, 0.0], [0.0, 0.0, 33.6]], "sites_fractional": [["Si", 0.9873, 0.9691, 0.4203], ["Ge", 0.2171, 0.2124, 0.4166], ["Si", 0.0755, 0.519, 0.4258], ["Ge", 0.2333, 0.7417, 0.4077], ["Si", 0.5239, 0.9806, 0.4093], ["Ge", 0.7012, 0.2225, 0.4163], ["Si", 0.4886, 0.533, 0.4189], ["Ge", 0.7992, 0.7433, 0.4091], ["Si", 0.117, 0.373, 0.3747], ["Ge", 0.3808, 0.1172, 0.3762], ["Si", 0.1202, 0.8879, 0.3711], ["Ge", 0.3686, 0.6183, 0.3681], ["Si", 0.612, 0.3895, 0.3769], ["Ge", 0.879, 0.1229, 0.3799], ["Si", 0.636, 0.8512, 0.37], ["Ge", 0.9092, 0.6036, 0.3671], ["Si", 0.997, 0.2474, 0.3336], ["Ge", 0.2506, 0.0065, 0.3309], ["Si", 0.0076, 0.7543, 0.3292], ["Ge", 0.2398, 0.4915, 0.3298], ["Si", 0.5009, 0.2534, 0.3335], ["Ge", 0.7506, 0.9994, 0.3327], ["Si", 0.5008, 0.743, 0.3299], ["Ge", 0.7464, 0.5006, 0.332], ["Si", 0.1223, 0.125, 0.2892], ["Ge", 0.3778, 0.375, 0.2892], ["Si", 0.1223, 0.625, 0.2892], ["Ge", 0.3778, 0.875, 0.2892], ["Si", 0.6223, 0.125, 0.2892], ["Ge", 0.8778, 0.375, 0.2892], ["Si", 0.6223, 0.625, 0.2892], ["Ge", 0.8778, 0.875, 0.2892], ["Si", 0.0027, 0.0, 0.2479], ["Ge", 0.2472, 0.25, 0.2479], ["Si", 0.0027, 0.5, 0.2479], ["Ge", 0.2472, 0.75, 0.2479], ["Si", 0.5027, 0.0, 0.2479], ["Ge", 0.7472, 0.25, 0.2479], ["Si", 0.5027, 0.5, 0.2479], ["Ge", 0.7472, 0.75, 0.2479], ["Si", 0.1223, 0.375, 0.2066], ["Ge", 0.3778, 0.125, 0.2066], ["Si", 0.1223, 0.875, 0.2066], ["Ge", 0.3778, 0.625, 0.2066], ["Si", 0.6223, 0.375, 0.2066], ["Ge", 0.8778, 0.125, 0.2066], ["Si", 0.6223, 0.875, 0.2066], ["Ge", 0.8778, 0.625, 0.2066], ["Si", 0.0027, 0.25, 0.1653], ["Ge", 0.2472, 0.0, 0.1653], ["Si", 0.0027, 0.75, 0.1653], ["Ge", 0.2472, 0.5, 0.1653], ["Si", 0.5027, 0.25, 0.1653], ["Ge", 0.7472, 0.0, 0.1653], ["Si", 0.5027, 0.75, 0.1653], ["Ge", 0.7472, 0.5, 0.1653], ["Si", 0.1223, 0.125, 0.124], ["Ge", 0.3778, 0.375, 0.124], ["Si", 0.1223, 0.625, 0.124], ["Ge", 0.3778, 0.875, 0.124], ["Si", 0.6223, 0.125, 0.124], ["Ge", 0.8778, 0.375, 0.124], ["Si", 0.6223, 0.625, 0.124], ["Ge", 0.8778, 0.875, 0.124], ["Si", 0.0075, 0.9945, 0.0826], ["Ge", 0.2473, 0.2516, 0.0836], ["Si", 0.0042, 0.4984, 0.0848], ["Ge", 0.2544, 0.7455, 0.0809], ["Si", 0.507, 0.9943, 0.0829], ["Ge", 0.7456, 0.2497, 0.0842], ["Si", 0.4969, 0.5091, 0.0806], ["Ge", 0.7494, 0.7443, 0.0814], ["Si", 0.1273, 0.384, 0.0442], ["Ge", 0.3774, 0.1211, 0.0452], ["Si", 0.122, 0.8627, 0.0397], ["Ge", 0.385, 0.6379, 0.0335], ["Si", 0.6105, 0.3666, 0.0436], ["Ge", 0.8832, 0.1278, 0.0462], ["Si", 0.6261, 0.8687, 0.0402], ["Ge", 0.8866, 0.618, 0.0409], ["Si", 0.014, 0.2435, 0.0076], ["Ge", 0.2289, 0.0206, 0.0032], ["Si", 0.0359, 0.7081, 0.9987], ["Ge", 0.2456, 0.4975, 0.992], ["Si", 0.5235, 0.2094, 0.0038], ["Ge", 0.7542, 0.0092, 0.0048], ["Si", 0.5001, 0.7965, 0.9879], ["Ge", 0.7447, 0.4865, 0.0072], ["Hf", 0.4163, 0.0603, 0.9288], ["O", 0.3176, 0.02, 0.6707], ["O", 0.9659, 0.069, 0.7098], ["O", 0.6059, 0.9843, 0.8182], ["O", 0.9309, 0.0925, 0.518], ["Si", 0.9237, 0.7321, 0.9176], ["O", 0.7402, 0.4493, 0.7124], ["O", 0.7531, 0.1966, 0.5534], ["O", 0.4274, 0.9889, 0.8745], ["O", 0.3287, 0.0557, 0.592], ["O", 0.1503, 0.3887, 0.8183], ["Si", 0.9149, 0.0995, 0.8359], ["Si", 0.0766, 0.3353, 0.5894], ["O", 0.2109, 0.4854, 0.6888], ["O", 0.8066, 0.6528, 0.678], ["O", 0.9602, 0.4985, 0.454], ["O", 0.3685, 0.6186, 0.729], ["O", 0.2232, 0.3589, 0.9631], ["Si", 0.8465, 0.5501, 0.7095], ["O", 0.7753, 0.4485, 0.4958], ["Si", 0.5599, 0.9451, 0.8616], ["O", 0.328, 0.5537, 0.8127], ["O", 0.0822, 0.2999, 0.8864], ["O", 0.5326, 0.2711, 0.8797], ["O", 0.5533, 0.7964, 0.8625], ["O", 0.3017, 0.758, 0.4556], ["O", 0.3921, 0.5985, 0.6533], ["Si", 0.7592, 0.07, 0.9164], ["O", 0.2746, 0.2726, 0.464], ["O", 0.5193, 0.661, 0.4416], ["Hf", 0.5662, 0.7992, 0.5631], ["O", 0.6343, 0.7727, 0.6201], ["O", 0.0614, 0.4037, 0.6314], ["O", 0.514, 0.6055, 0.5844], ["Si", 0.0322, 0.3462, 0.844], ["O", 0.9575, 0.7661, 0.9636], ["O", 0.6246, 0.0813, 0.4169], ["O", 0.6313, 0.1135, 0.0052], ["O", 0.6243, 0.4353, 0.6302], ["O", 0.7424, 0.5915, 0.8616], ["O", 0.6824, 0.0006, 0.7408], ["Si", 0.8498, 0.5595, 0.4782], ["O", 0.4407, 0.9187, 0.9683], ["O", 0.9376, 0.7377, 0.5797], ["O", 0.3626, 0.8513, 0.7247], ["Si", 0.3878, 0.64, 0.6082], ["Hf", 0.131, 0.0966, 0.6865], ["O", 0.7996, 0.3828, 0.888], ["Hf", 0.4349, 0.9553, 0.6244], ["O", 0.756, 0.8233, 0.7874], ["O", 0.4844, 0.9025, 0.4481], ["O", 0.1951, 0.2495, 0.5866], ["O", 0.1185, 0.1403, 0.9984], ["Si", 0.3943, 0.2834, 0.8703], ["O", 0.9276, 0.8407, 0.7374], ["Hf", 0.6403, 0.6845, 0.8999], ["O", 0.5734, 0.9697, 0.6707], ["O", 0.75, 0.5664, 0.5776], ["Si", 0.4454, 0.7698, 0.4659], ["O", 0.0252, 0.7976, 0.8912], ["O", 0.571, 0.7393, 0.7102], ["Si", 0.4499, 0.7387, 0.7364], ["O", 0.0607, 0.0114, 0.4606], ["Si", 0.3414, 0.9933, 0.7185], ["O", 0.3593, 0.5336, 0.9544], ["Si", 0.8564, 0.5113, 0.8749], ["O", 0.6253, 0.1951, 0.6945], ["O", 0.8477, 0.9019, 0.6651], ["Si", 0.0456, 0.0066, 0.5093], ["O", 0.6601, 0.2451, 0.4662], ["O", 0.5709, 0.7218, 0.9546], ["O", 0.0939, 0.4423, 0.5571], ["O", 0.5817, 0.4055, 0.5537], ["O", 0.8878, 0.0231, 0.5902], ["Hf", 0.3821, 0.7174, 0.8306], ["O", 0.9532, 0.2369, 0.8257], ["Si", 0.2853, 0.4266, 0.8274], ["Hf", 0.9943, 0.9115, 0.6188], ["O", 0.3669, 0.6605, 0.8876], ["O", 0.1958, 0.4912, 0.4511], ["O", 0.033, 0.0155, 0.8352], ["Si", 0.0656, 0.7667, 0.5522], ["O", 0.2473, 0.0527, 0.9495], ["O", 0.8054, 0.9941, 0.9549], ["Si", 0.3503, 0.525, 0.6929], ["O", 0.5458, 0.9642, 0.5792], ["O", 0.3303, 0.4256, 0.8798], ["Si", 0.5875, 0.062, 0.709], ["O", 0.1133, 0.2717, 0.6919], ["Si", 0.1969, 0.1031, 0.5834], ["O", 0.393, 0.7865, 0.6043], ["Si", 0.8751, 0.7507, 0.7714], ["O", 0.7695, 0.6518, 0.452], ["Si", 0.9459, 0.9287, 0.7008], ["O", 0.7164, 0.1979, 0.9329], ["O", 0.0941, 0.6617, 0.4168], ["O", 0.8548, 0.0829, 0.8804], ["O", 0.8216, 0.0525, 0.8023], ["Si", 0.2989, 0.414, 0.4724], ["O", 0.3129, 0.1944, 0.8968], ["O", 0.9624, 0.2515, 0.5786], ["Hf", 0.6538, 0.3536, 0.9161], ["O", 0.9741, 0.4805, 0.6996], ["Hf", 0.1488, 0.2318, 0.9353], ["O", 0.1412, 0.6578, 0.5329], ["O", 0.1313, 0.6119, 0.9814], ["O", 0.4776, 0.2148, 0.958], ["O", 0.4596, 0.0681, 0.7326], ["Hf", 0.6868, 0.316, 0.5174], ["O", 0.48, 0.7474, 0.7831], ["O", 0.899, 0.6286, 0.5174], ["O", 0.6366, 0.0005, 0.8994], ["O", 0.2444, 0.8184, 0.8266], ["O", 0.9261, 0.5864, 0.9103], ["O", 0.4294, 0.4452, 0.4525], ["O", 0.2173, 0.0461, 0.7359], ["Si", 0.8827, 0.1391, 0.5614], ["O", 0.8866, 0.867, 0.4302], ["O", 0.0278, 0.8639, 0.5185], ["O", 0.7292, 0.7774, 0.5419], ["O", 0.973, 0.7456, 0.8063], ["Si", 0.6206, 0.5003, 0.5875], ["O", 0.9571, 0.4713, 0.843], ["O", 0.7082, 0.4795, 0.9579], ["O", 0.3658, 0.3037, 0.8232], ["O", 0.8547, 0.6186, 0.753], ["Hf", 0.6938, 0.7931, 0.6715], ["Hf", 0.0758, 0.8466, 0.8386], ["O", 0.1295, 0.8367, 0.5885], ["O", 0.9844, 0.274, 0.9618], ["Si", 0.0879, 0.4101, 0.6791], ["Si", 0.716, 0.9645, 0.7865], ["O", 0.1075, 0.063, 0.6214], ["Si", 0.8218, 0.6757, 0.5552], ["O", 0.7871, 0.777, 0.911], ["O", 0.5405, 0.5128, 0.9036], ["Si", 0.2038, 0.533, 0.5476], ["O", 0.2787, 0.5706, 0.5871], ["O", 0.4727, 0.7661, 0.5124], ["O", 0.069, 0.9018, 0.6748], ["Si", 0.3957, 0.5366, 0.9089], ["Hf", 0.6102, 0.3697, 0.6842], ["O", 0.2964, 0.4642, 0.5178], ["O", 0.1497, 0.0574, 0.5394], ["O", 0.4451, 0.4152, 0.6984]]}, "structure_after_r2scan": {"lattice_angstrom": [[11.106, 0.0, 0.0], [0.0, 11.106, 0.0], [0.0, 0.0, 33.6]], "sites_fractional": [["Si", 0.9816, 0.9755, 0.4178], ["Ge", 0.2025, 0.2158, 0.4218], ["Si", 0.0811, 0.5256, 0.4233], ["Ge", 0.2321, 0.7507, 0.4059], ["Si", 0.5198, 0.9929, 0.4071], ["Ge", 0.6991, 0.2301, 0.4147], ["Si", 0.4893, 0.5442, 0.4183], ["Ge", 0.7925, 0.7517, 0.4095], ["Si", 0.1177, 0.3788, 0.3726], ["Ge", 0.3735, 0.1347, 0.3768], ["Si", 0.1202, 0.8962, 0.3706], ["Ge", 0.3667, 0.6238, 0.368], ["Si", 0.6104, 0.3947, 0.3771], ["Ge", 0.8759, 0.13, 0.3798], ["Si", 0.632, 0.8574, 0.3687], ["Ge", 0.8961, 0.6203, 0.364], ["Si", 0.9976, 0.249, 0.3331], ["Ge", 0.2542, 0.0119, 0.3308], ["Si", 0.0133, 0.7591, 0.3285], ["Ge", 0.2407, 0.4944, 0.3292], ["Si", 0.5006, 0.255, 0.3332], ["Ge", 0.7523, 0.0017, 0.3324], ["Si", 0.5014, 0.7439, 0.3293], ["Ge", 0.7455, 0.4966, 0.3314], ["Si", 0.1223, 0.125, 0.2892], ["Ge", 0.3778, 0.375, 0.2892], ["Si", 0.1223, 0.625, 0.2892], ["Ge", 0.3778, 0.875, 0.2892], ["Si", 0.6223, 0.125, 0.2892], ["Ge", 0.8778, 0.375, 0.2892], ["Si", 0.6223, 0.625, 0.2892], ["Ge", 0.8778, 0.875, 0.2892], ["Si", 0.0027, 0.0, 0.2479], ["Ge", 0.2472, 0.25, 0.2479], ["Si", 0.0027, 0.5, 0.2479], ["Ge", 0.2472, 0.75, 0.2479], ["Si", 0.5027, 0.0, 0.2479], ["Ge", 0.7472, 0.25, 0.2479], ["Si", 0.5027, 0.5, 0.2479], ["Ge", 0.7472, 0.75, 0.2479], ["Si", 0.1223, 0.375, 0.2066], ["Ge", 0.3778, 0.125, 0.2066], ["Si", 0.1223, 0.875, 0.2066], ["Ge", 0.3778, 0.625, 0.2066], ["Si", 0.6223, 0.375, 0.2066], ["Ge", 0.8778, 0.125, 0.2066], ["Si", 0.6223, 0.875, 0.2066], ["Ge", 0.8778, 0.625, 0.2066], ["Si", 0.0027, 0.25, 0.1653], ["Ge", 0.2472, 0.0, 0.1653], ["Si", 0.0027, 0.75, 0.1653], ["Ge", 0.2472, 0.5, 0.1653], ["Si", 0.5027, 0.25, 0.1653], ["Ge", 0.7472, 0.0, 0.1653], ["Si", 0.5027, 0.75, 0.1653], ["Ge", 0.7472, 0.5, 0.1653], ["Si", 0.1223, 0.125, 0.124], ["Ge", 0.3778, 0.375, 0.124], ["Si", 0.1223, 0.625, 0.124], ["Ge", 0.3778, 0.875, 0.124], ["Si", 0.6223, 0.125, 0.124], ["Ge", 0.8778, 0.375, 0.124], ["Si", 0.6223, 0.625, 0.124], ["Ge", 0.8778, 0.875, 0.124], ["Si", 0.005, 0.9979, 0.0822], ["Ge", 0.2472, 0.2516, 0.0835], ["Si", 0.0042, 0.4974, 0.0847], ["Ge", 0.2509, 0.7466, 0.08], ["Si", 0.5078, 0.995, 0.0822], ["Ge", 0.7466, 0.2492, 0.0849], ["Si", 0.4921, 0.514, 0.0813], ["Ge", 0.7466, 0.7468, 0.082], ["Si", 0.1307, 0.3861, 0.0437], ["Ge", 0.3786, 0.1226, 0.0439], ["Si", 0.1181, 0.8665, 0.0386], ["Ge", 0.3828, 0.6408, 0.0313], ["Si", 0.6067, 0.3692, 0.0472], ["Ge", 0.8837, 0.1325, 0.0443], ["Si", 0.6313, 0.8735, 0.0385], ["Ge", 0.8818, 0.6201, 0.0427], ["Si", 0.0198, 0.2472, 0.0072], ["Ge", 0.2302, 0.0229, 0.0023], ["Si", 0.0229, 0.7114, 0.0], ["Ge", 0.2415, 0.5046, 0.9913], ["Si", 0.5282, 0.2181, 0.0053], ["Ge", 0.7571, 0.0145, 0.002], ["Si", 0.5019, 0.7999, 0.9886], ["Ge", 0.7451, 0.4795, 0.0102], ["Hf", 0.4337, 0.0746, 0.9314], ["O", 0.3214, 0.0456, 0.6667], ["O", 0.968, 0.0761, 0.7082], ["O", 0.6022, 0.9831, 0.811], ["O", 0.922, 0.107, 0.5145], ["Si", 0.9034, 0.7162, 0.9187], ["O", 0.7382, 0.4584, 0.7073], ["O", 0.7465, 0.2112, 0.5519], ["O", 0.4758, 0.0026, 0.8798], ["O", 0.3254, 0.0674, 0.5866], ["O", 0.1431, 0.4123, 0.8186], ["Si", 0.9267, 0.1006, 0.8348], ["Si", 0.0746, 0.3499, 0.585], ["O", 0.2098, 0.4948, 0.6843], ["O", 0.8052, 0.6637, 0.6747], ["O", 0.9659, 0.5058, 0.4517], ["O", 0.3613, 0.6329, 0.7245], ["O", 0.2417, 0.3569, 0.9634], ["Si", 0.8444, 0.5597, 0.7058], ["O", 0.7814, 0.4464, 0.4924], ["Si", 0.5856, 0.9381, 0.8566], ["O", 0.3365, 0.5542, 0.8101], ["O", 0.0914, 0.3057, 0.8856], ["O", 0.5328, 0.2837, 0.8729], ["O", 0.5572, 0.7928, 0.8565], ["O", 0.2991, 0.7687, 0.454], ["O", 0.3921, 0.6075, 0.6497], ["Si", 0.7733, 0.0551, 0.9098], ["O", 0.273, 0.2886, 0.4655], ["O", 0.5181, 0.675, 0.4401], ["Hf", 0.5673, 0.8117, 0.5604], ["O", 0.643, 0.7808, 0.616], ["O", 0.0593, 0.4157, 0.6274], ["O", 0.51, 0.6201, 0.581], ["Si", 0.0333, 0.3492, 0.8441], ["O", 0.9482, 0.7598, 0.9625], ["O", 0.6284, 0.0858, 0.414], ["O", 0.6366, 0.123, 0.0013], ["O", 0.6162, 0.4444, 0.6258], ["O", 0.7168, 0.5564, 0.8686], ["O", 0.6924, 0.015, 0.7369], ["Si", 0.8531, 0.5612, 0.4761], ["O", 0.4563, 0.927, 0.9676], ["O", 0.9329, 0.7466, 0.577], ["O", 0.3609, 0.8659, 0.7158], ["Si", 0.3853, 0.6554, 0.6055], ["Hf", 0.1308, 0.11, 0.6842], ["O", 0.7974, 0.3547, 0.8936], ["Hf", 0.4327, 0.9729, 0.6206], ["O", 0.7656, 0.8342, 0.782], ["O", 0.4812, 0.9159, 0.4463], ["O", 0.1932, 0.264, 0.5819], ["O", 0.118, 0.1395, 0.9955], ["Si", 0.3932, 0.2832, 0.8664], ["O", 0.9396, 0.8413, 0.7326], ["Hf", 0.6136, 0.6676, 0.9002], ["O", 0.577, 0.98, 0.6672], ["O", 0.7445, 0.5759, 0.5744], ["Si", 0.4423, 0.7834, 0.464], ["O", 0.9922, 0.7866, 0.8884], ["O", 0.567, 0.7484, 0.7055], ["Si", 0.4435, 0.753, 0.7306], ["O", 0.0533, 0.0166, 0.4586], ["Si", 0.3453, 0.01, 0.714], ["O", 0.3013, 0.5678, 0.9441], ["Si", 0.8413, 0.4868, 0.8798], ["O", 0.6255, 0.2058, 0.6895], ["O", 0.8508, 0.9113, 0.6624], ["Si", 0.0354, 0.0185, 0.5067], ["O", 0.6472, 0.252, 0.4639], ["O", 0.5551, 0.7122, 0.9554], ["O", 0.0925, 0.4586, 0.5535], ["O", 0.574, 0.4215, 0.5486], ["O", 0.8861, 0.0399, 0.5874], ["Hf", 0.3924, 0.7175, 0.8276], ["O", 0.9748, 0.2327, 0.8223], ["Si", 0.2826, 0.4319, 0.8259], ["Hf", 0.9932, 0.9286, 0.6158], ["O", 0.421, 0.6417, 0.8823], ["O", 0.2055, 0.5073, 0.4474], ["O", 0.0352, 0.0035, 0.8324], ["Si", 0.0587, 0.7794, 0.5496], ["O", 0.2601, 0.0582, 0.9494], ["O", 0.8152, 0.997, 0.9523], ["Si", 0.3481, 0.5359, 0.6893], ["O", 0.5478, 0.9769, 0.5771], ["O", 0.3287, 0.4255, 0.8772], ["Si", 0.5934, 0.0722, 0.7054], ["O", 0.1086, 0.284, 0.6882], ["Si", 0.1932, 0.1175, 0.5795], ["O", 0.3946, 0.802, 0.6031], ["Si", 0.8822, 0.7566, 0.7672], ["O", 0.7691, 0.6518, 0.4506], ["Si", 0.9505, 0.9363, 0.6979], ["O", 0.6747, 0.1546, 0.9222], ["O", 0.0931, 0.6677, 0.4129], ["O", 0.8827, 0.1017, 0.8815], ["O", 0.8227, 0.0603, 0.8032], ["Si", 0.3026, 0.4288, 0.4714], ["O", 0.3228, 0.1935, 0.8958], ["O", 0.9602, 0.2671, 0.5739], ["Hf", 0.6424, 0.3319, 0.9188], ["O", 0.9724, 0.4927, 0.6953], ["Hf", 0.1558, 0.2367, 0.9354], ["O", 0.1367, 0.6745, 0.5291], ["O", 0.1149, 0.6089, 0.9867], ["O", 0.4876, 0.2388, 0.9588], ["O", 0.4663, 0.0767, 0.7295], ["Hf", 0.6788, 0.3252, 0.5142], ["O", 0.4662, 0.7664, 0.7776], ["O", 0.8972, 0.6321, 0.5155], ["O", 0.7078, 0.9573, 0.8812], ["O", 0.2455, 0.804, 0.8361], ["O", 0.9144, 0.5709, 0.912], ["O", 0.4356, 0.4561, 0.4528], ["O", 0.2224, 0.0618, 0.7326], ["Si", 0.8775, 0.1549, 0.5583], ["O", 0.8833, 0.872, 0.4292], ["O", 0.0146, 0.8774, 0.5173], ["O", 0.7274, 0.7859, 0.5374], ["O", 0.9813, 0.7452, 0.8015], ["Si", 0.6141, 0.5119, 0.5834], ["O", 0.937, 0.4589, 0.8446], ["O", 0.7201, 0.4418, 0.9621], ["O", 0.351, 0.3022, 0.8203], ["O", 0.8524, 0.6253, 0.7494], ["Hf", 0.6938, 0.8041, 0.6681], ["Hf", 0.0719, 0.8352, 0.8402], ["O", 0.1247, 0.8496, 0.5854], ["O", 0.9949, 0.2864, 0.9618], ["Si", 0.0855, 0.422, 0.675], ["Si", 0.7216, 0.9746, 0.783], ["O", 0.1068, 0.0788, 0.6182], ["Si", 0.8184, 0.6842, 0.5522], ["O", 0.7635, 0.7491, 0.9152], ["O", 0.5248, 0.4843, 0.92], ["Si", 0.2009, 0.5517, 0.5447], ["O", 0.2724, 0.5923, 0.5845], ["O", 0.4699, 0.7811, 0.5106], ["O", 0.0731, 0.9166, 0.6708], ["Si", 0.3891, 0.5275, 0.9101], ["Hf", 0.6071, 0.38, 0.68], ["O", 0.2969, 0.4856, 0.5159], ["O", 0.1405, 0.0705, 0.5364], ["O", 0.4441, 0.4271, 0.6957]]}, "definitions": "The barrier for holes is the channel's valence edge less the insulator's, and that for electrons is the insulator's conduction edge less the channel's. By our own rule, the glass's valence edge passes over one filled level for every 20 anions, which in oxides usually puts it 0.2 to 0.7 eV under the highest, and with nitrogen can put it further. Its conduction edge passes over up to as many empty levels that are spread over fewer than ten atoms.", "run_times": ["r²SCAN and HSE06 on the channel's crystal in our DFT code (8 atoms): 40 s on 16 vCPUs (AMD EPYC).", "melt, quench and vibrations of the glass with PET-MAD, 6 runs (111 atoms): 2,100 to 2,562 s each on 4 vCPUs (AMD EPYC).", "r²SCAN relaxation of the glass in our DFT code, 6 runs (111 atoms): 136 to 384 s each on 16 vCPUs (AMD EPYC, Intel Xeon).", "levels of the glass in our DFT code, once with HSE06 and twice with dielectric-dependent PBE0, 6 runs (111 atoms): 381 to 595 s each on 16 vCPUs (AMD EPYC, Intel Xeon).", "melt and quench of the insulator on the channel with PET-MAD, 10 runs (233 atoms): 739 to 1,615 s each on 16 vCPUs (AMD EPYC, Intel Xeon).", "r²SCAN relaxation of the stack in our DFT code, 10 runs (233 atoms): 182 to 507 s each on 16 vCPUs (AMD EPYC, Intel Xeon)."]}